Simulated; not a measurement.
{"formula": "RbLi2BN2", "space_group": "I4/mmm", "property": "relaxed structure and formation energy", "method": {"name": "r²SCAN", "program": "dft", "known_error": "On compounds other than oxides and halides in our tests, it missed measured formation enthalpies by 0.06 eV per atom and volumes by 1.6% on average. Its competing phases and elements may have used any of our builds. Put on one zero, their energies agreed within 0.13 meV per atom in nine of ten, but about one magnetic run in fifty ended in another state."}, "notes": ["A learned potential took the relaxation's first steps, and DFT finished it. No distortion of lower symmetry was looked for, except any that an order of spins or orbitals brings, so the crystal may be unstable against one.", "The hull is built from a list of measured and predicted phases of these elements, in the same method. Most of those were relaxed by a learned potential and then loosely by DFT, which in a few left the potential's cell as it was.", "The formation energy is relative to bcc Rb, bcc Li, α-rhombohedral B and N₂ molecules.", "Our list of phases has no other structure of this formula, so none was compared.", "The gap in r²SCAN is typically 20 to 30% too narrow, by our tests."], "structure": {"cell": {"a": 4.06, "c": 9.078}, "sites": [["Rb", "2a", 0, 0, 0], ["Li", "4d", 0, 0.5, 0.25], ["B", "2b", 0, 0, 0.5], ["N", "4e", 0, 0, 0.3521]], "relaxed_in": "r²SCAN", "before_relaxation": {"source": "a calculated one from the Alexandria database", "space_group": "I4/mmm", "cell": {"a": 4.089, "c": 9.18}, "sites": [["Rb", "2a", 0, 0, 0], ["Li", "4d", 0, 0.5, 0.25], ["B", "2b", 0, 0, 0.5], ["N", "4e", 0, 0, 0.3527]]}}, "values": {"formation_energy_eV_per_atom": -0.805, "energy_above_hull_meV_per_atom": 4, "cohesive_energy_eV_per_atom": 4.08, "band_gap_eV": 3.85, "gap_is_direct": false, "least_direct_gap_eV": 4.2, "density_g_per_cm3": 3.07, "volume_Å3_per_atom": 12.47, "magnetic_order": "none", "dimensions_of_bonding": 3, "is_polar": false, "nearest_neighbours_Å": {"B–N": 1.34, "Li–N": 2.23, "Rb–B": 2.87}, "neighbours": {"Rb": "4 B at 2.87 Å, 8 Li at 3.04 Å and 10 N (8 at 3.17 and 2 at 3.20 Å)", "Li": "4 N at 2.23 Å, 4 Li at 2.87 Å, 4 Rb at 3.04 Å and 4 B at 3.04 Å", "B": "2 N at 1.34 Å (180° apart) and 4 Rb at 2.87 Å", "N": "1 B at 1.34 Å, 4 Li at 2.23 Å and 5 Rb (4 at 3.17 and 1 at 3.20 Å)"}, "lowest_mixture_of_other_formulas": [{"formula": "Li3BN2", "space_group": "P2_1/c", "share_of_atoms": 0.667, "formation_energy_eV_per_atom": -0.96, "structure_is_from": "the Materials Project"}, {"formula": "Rb", "share_of_atoms": 0.139}, {"formula": "BN", "space_group": "P6_3/mmc", "share_of_atoms": 0.111, "formation_energy_eV_per_atom": -1.379, "structure_is_from": "the Materials Project"}, {"formula": "RbN2", "space_group": "Cmcm", "share_of_atoms": 0.083, "formation_energy_eV_per_atom": -0.19, "structure_is_from": "Alexandria"}], "energy_above_that_mixture_meV_per_atom": 4}, "notes_on_the_results": {"notes": ["Through its 4 N, Li shares edges with 4 Li, and corners with 4 Li (Li–N–Li 131°). That count leaves out Rb and B.", "The relaxed crystal is itself among the listed phases, one built by analogy with a form of NaLi₂BN₂.", "No moments survive from a start with parallel spins.", "The band gap is indirect, from the zone-boundary point k = (0, 0, 1) to Γ. The least direct gap lies at the zone-boundary point k = (0, 0, 1). Here k is in the reciprocal axes of the conventional cell."]}, "run_times": {"relaxation_and_ground_state": ["The learned potential PET-MAD, first guess at the structure, which DFT may not use (6 atoms): 12 s on 4 vCPUs (AMD EPYC).", "r²SCAN single point, 2 runs (6 atoms): 5 s (128 k-points, spin-polarised) and 5 s (512 k-points) on 4 vCPUs (AMD EPYC).", "r²SCAN relaxation (6 atoms, 128 k-points, 5 steps): 8 s on 4 vCPUs (Intel Xeon).", "r²SCAN single point with band energies, 2 runs (6 atoms, 128 k-points): 5 s (bands at 90 k-points) and 6 s (bands at 6 k-points) on 4 vCPUs.", "Together these used 2.7 vCPU-minutes."]}}